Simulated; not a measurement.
{"material": "amorphous SiO₂/largely crystalline HfO₂ with an oxide layer of 50% Dy and 50% Pr", "family": "dipole layers between amorphous silica and largely crystalline hafnia", "design": {"dopant": "Pr", "codopant": "Dy", "share": 50}, "added_cations_1e14_per_cm2": {"Dy": 3.63, "Pr": 3.63}, "method": "Learned potentials made this structure. NEP89 quenched the two films, and PET-MAD relaxed them, and then, with every mass set to 25 u, melted the middle of the stack at 5000 K, held it at 3200 K for 4.5 ps, cooled it to 1400 K in 9 ps and then to 100 K, and relaxed it. r²SCAN in our DFT code at 500 eV (PAW, Γ point, dipole correction) then relaxed it for up to 12 steps, towards 0.12 eV/Å. Atoms tagged 0 stayed where the potentials put them, and those tagged 2 moved as one body. The undoped stacks' and crystalline oxides' values were calculated beforehand in our DFT code, with the same PAW files. A threshold shift is the vacuum step of a blank, which is the same stack with a layer of HfO₂, less this stack's. The learned potential is poor for open 4f shells, so it melted Y in place of Dy, and only the DFT relaxation tells the two apart. There Dy is trivalent, with its 4f electrons held in the core, so their levels are left out of the gap. The learned potential is poor for open 4f shells, so it melted La in place of Pr, and only the DFT relaxation tells the two apart. There Pr is trivalent, with its 4f electrons held in the core, so their levels are left out of the gap.", "check_against_measurements": "This method missed its check: for six elements, differences between mean shifts were 0.32 V off, where 0.25 was allowed and predicting no change gives 0.44. That supports a large change's direction, and not its size. The other quantities are unchecked. Measured with Dy alone, in other stacks: about −0.25 V from a 1 nm cap, of which an unknown share reached the interface (Van Elshocht et al., Journal of Vacuum Science and Technology B 27, 209, 2009). No measured shift was compared for Pr.", "limits": "There is no silicon channel, gate metal or fixed charge, and the layer was put at the interface by hand. The potentials have no explicit long-range electrostatics. PET-MAD's energies favour large dipoles more than r²SCAN's do, so it probably exaggerates differences between layers. The slab's free faces can set its gap. The melt's height is fixed by an assumed volume for each oxide, which the added thickness mostly repeats.", "note": "This is one small glass. Its step scatters from glass to glass by 0.6 to 1.2 V, depending on the layer, so only the mean of many is a prediction. A state's shares are as our DFT code divides it among the atoms, and another division would give other shares.", "caution": "Some of these results are doubtful; see the notes after them.", "zero_of_the_shifts": "The blank only adds HfO₂ to HfO₂, which should shift nothing, yet its vacuum step lies 0.26 ± 0.05 V from that of the stack with no layer, for an unknown cause. So the zero of these shifts is unsure by about that much, and those from the blank were mostly more negative than the measured ones.", "threshold_shift_of_all_cells_V": {"mean": -0.549, "standard_error": 0.068, "cells": 128, "mean_from_the_stack_with_no_layer": -0.284}, "r2SCAN": {"vacuum_step_hafnia_less_silica_eV": -1.482, "slab_gap_eV": 3.959, "highest_filled_state_shares": {"Si": 0.01, "O": 0.94, "Hf": 0.01, "Pr": 0.02, "Dy": 0.02}, "lowest_empty_state_shares": {"Si": 0.0, "O": 0.39, "Hf": 0.61, "Pr": 0.0, "Dy": 0.0}, "threshold_shift_V": -0.045, "largest_force_left_eV_per_angstrom": 0.165, "dopants": {"Dy": {"effective_coordination_number": 5.34, "oxygen_bond_angstrom": 2.249, "share_of_its_oxygens_on_Si": 0.53, "share_of_its_oxygens_on_Hf": 0.41}, "Pr": {"effective_coordination_number": 5.01, "oxygen_bond_angstrom": 2.379, "share_of_its_oxygens_on_Si": 0.41, "share_of_its_oxygens_on_Hf": 0.47}}, "Si_O_Si_bridges": 43, "oxygens_on_one_Si": 10, "O_O_bonds": 0}, "structure_from_the_learned_potentials": {"cell_angstrom": [10.5, 10.5, 29.0], "elements": "Si Si O O Si O Si O Si Si O O O O O O Si O O Si O O Si O O O O O Si O O O O Si O O Si Si O O Si O Si Si O O Si Si O O O O O O Si O O O O O O O Si O O Si O Si Si O O Si O O O Hf Hf O Hf Hf O Hf Hf O O O O O O Hf O O O O O O O O O Hf Hf O O O Hf Hf O O O Hf O O O O Hf O Hf O O Hf Hf O Hf Hf Hf Hf O O O O O Hf O Hf O O O O O Hf O O O Hf Pr Dy O O O Dy O O Dy O Pr O O O Pr O Pr O Dy O", "tags": "10101111000111100010000110110000000110011110001110101001110001100001000111221222111212212211122122212112111212222121112212112121112222112121112211111111111111111111", "positions_angstrom": [[0.374, 4.873, 10.888], [3.743, 7.962, 6.154], [8.996, 8.714, 14.349], [6.683, 7.696, 8.049], [8.679, 5.029, 13.064], [1.308, 8.009, 9.384], [7.948, 9.658, 10.775], [2.689, 5.616, 9.165], [7.82, 4.75, 7.207], [2.595, 2.684, 7.484], [5.491, 1.182, 6.321], [0.831, 2.189, 13.261], [10.287, 6.26, 10.203], [5.023, 0.648, 13.574], [6.739, 9.715, 9.674], [7.615, 5.301, 8.726], [2.109, 6.927, 8.464], [10.08, 1.79, 8.32], [6.176, 6.762, 10.509], [6.416, 6.373, 8.934], [4.412, 10.348, 8.283], [3.906, 3.559, 7.803], [4.159, 0.345, 6.746], [8.258, 0.599, 11.348], [7.226, 8.738, 11.945], [9.396, 4.462, 7.044], [3.678, 2.654, 12.315], [4.835, 0.648, 10.855], [6.806, 7.455, 6.438], [1.114, 6.364, 7.332], [6.284, 1.548, 8.817], [2.072, 2.208, 8.92], [2.573, 7.153, 5.302], [4.028, 4.717, 8.924], [5.128, 5.672, 8.271], [0.1, 3.681, 9.843], [10.186, 7.793, 9.522], [6.64, 1.864, 7.252], [7.368, 5.939, 6.182], [1.874, 4.644, 11.5], [1.212, 0.898, 12.379], [9.887, 4.481, 12.13], [0.077, 9.178, 14.294], [9.496, 8.738, 6.51], [3.752, 9.564, 5.854], [1.523, 3.654, 6.81], [4.154, 1.084, 12.273], [0.577, 2.177, 9.526], [4.322, 4.181, 10.403], [0.493, 5.216, 5.114], [7.757, 3.724, 13.372], [6.892, 3.44, 6.975], [0.255, 10.244, 13.059], [9.544, 8.254, 8.071], [1.056, 6.641, 5.74], [7.952, 6.215, 12.293], [9.292, 8.76, 10.46], [0.584, 1.241, 10.869], [3.296, 7.754, 7.719], [2.926, 1.389, 6.593], [8.011, 1.134, 6.854], [2.701, 0.321, 12.327], [3.46, 4.207, 11.805], [10.473, 7.84, 5.557], [5.292, 7.533, 5.822], [9.605, 1.288, 6.826], [10.063, 10.273, 6.444], [5.522, 0.272, 9.439], [0.107, 3.94, 6.106], [7.954, 8.522, 5.967], [10.096, 2.412, 5.718], [6.678, 7.176, 12.025], [7.95, 0.59, 18.241], [8.046, 7.551, 18.012], [1.728, 4.077, 22.069], [8.448, 0.576, 23.45], [6.806, 2.378, 18.488], [4.446, 7.581, 21.875], [3.201, 0.578, 23.46], [5.862, 2.327, 22.35], [8.095, 0.804, 14.278], [1.218, 9.378, 18.234], [1.636, 2.317, 18.526], [9.699, 4.08, 21.864], [8.29, 2.384, 19.96], [9.698, 0.579, 21.868], [4.497, 2.331, 23.826], [5.293, 9.343, 20.091], [4.447, 0.582, 21.872], [0.615, 5.828, 22.35], [9.718, 2.67, 15.683], [0.158, 7.54, 18.165], [3.906, 3.802, 15.283], [9.696, 7.579, 21.865], [1.727, 7.58, 22.07], [8.242, 9.275, 19.885], [9.745, 2.33, 23.824], [7.305, 9.329, 23.874], [7.304, 5.824, 23.879], [6.809, 9.23, 18.224], [5.862, 9.328, 22.352], [2.662, 7.92, 18.531], [5.594, 2.316, 20.231], [2.054, 2.328, 23.886], [9.336, 7.531, 19.731], [9.353, 0.607, 19.793], [0.242, 9.722, 15.927], [2.056, 9.328, 23.885], [0.357, 9.346, 20.09], [3.2, 7.578, 23.462], [6.977, 0.578, 22.058], [4.447, 4.085, 21.875], [1.727, 0.578, 22.072], [2.619, 0.189, 18.763], [0.614, 2.328, 22.354], [0.315, 2.276, 20.234], [6.785, 5.808, 18.283], [5.587, 5.866, 20.156], [9.746, 9.324, 23.825], [8.451, 7.574, 23.451], [9.444, 4.082, 19.716], [7.304, 2.325, 23.873], [4.275, 0.695, 19.783], [4.261, 7.484, 19.733], [0.613, 9.327, 22.353], [1.598, 5.777, 18.455], [6.977, 4.078, 22.06], [5.351, 0.779, 18.122], [8.268, 5.802, 19.852], [6.943, 9.553, 16.291], [6.974, 7.576, 22.066], [3.2, 4.078, 23.461], [9.746, 5.825, 23.821], [8.45, 4.075, 23.449], [0.313, 5.837, 20.167], [3.063, 5.843, 19.965], [4.497, 5.829, 23.836], [2.794, 4.096, 18.23], [2.054, 5.828, 23.881], [4.167, 4.115, 19.756], [0.945, 7.845, 14.316], [5.539, 4.058, 18.299], [4.499, 9.33, 23.831], [5.86, 5.826, 22.358], [9.916, 7.051, 15.93], [9.025, 1.938, 12.819], [1.426, 5.777, 16.429], [3.077, 2.361, 19.986], [0.333, 4.005, 18.268], [8.999, 0.705, 16.248], [5.488, 7.534, 18.143], [0.076, 0.69, 18.164], [6.912, 9.544, 14.101], [6.754, 2.255, 16.43], [4.527, 1.788, 15.82], [9.308, 5.355, 14.519], [5.815, 7.325, 13.377], [4.002, 5.218, 12.896], [4.511, 5.912, 14.936], [6.612, 5.652, 16.24], [1.316, 3.609, 15.271], [8.1, 4.08, 18.014], [7.892, 3.91, 15.697], [2.202, 1.963, 16.617]]}, "structure_after_r2SCAN": {"cell_angstrom": [10.5, 10.5, 29.0], "elements": "Si Si O O Si O Si O Si Si O O O O O O Si O O Si O O Si O O O O O Si O O O O Si O O Si Si O O Si O Si Si O O Si Si O O O O O O Si O O O O O O O Si O O Si O Si Si O O Si O O O Hf Hf O Hf Hf O Hf Hf O O O O O O Hf O O O O O O O O O Hf Hf O O O Hf Hf O O O Hf O O O O Hf O Hf O O Hf Hf O Hf Hf Hf Hf O O O O O Hf O Hf O O O O O Hf O O O Hf Pr Dy O O O Dy O O Dy O Pr O O O Pr O Pr O Dy O", "tags": "10101111000111100010000110110000000110011110001110101001110001100001000111221222111212212211122122212112111212222121112212112121112222112121112211111111111111111111", "positions_angstrom": [[0.372, 4.927, 10.886], [3.743, 7.962, 6.154], [8.576, 9.152, 14.487], [6.683, 7.696, 8.049], [8.522, 5.018, 12.942], [1.312, 8.025, 9.374], [7.92, 9.658, 10.735], [2.697, 5.626, 9.175], [7.82, 4.75, 7.207], [2.595, 2.684, 7.484], [5.491, 1.182, 6.321], [0.705, 2.234, 13.165], [10.279, 6.285, 10.171], [4.531, 0.588, 13.529], [6.705, 9.687, 9.635], [7.615, 5.301, 8.726], [2.109, 6.927, 8.464], [10.08, 1.79, 8.32], [6.162, 6.754, 10.498], [6.416, 6.373, 8.934], [4.412, 10.348, 8.283], [3.906, 3.559, 7.803], [4.159, 0.345, 6.746], [8.204, 0.619, 11.236], [7.169, 8.777, 11.914], [9.396, 4.462, 7.044], [3.484, 2.613, 12.221], [4.783, 0.602, 10.842], [6.806, 7.455, 6.438], [1.114, 6.364, 7.332], [6.284, 1.548, 8.817], [2.072, 2.208, 8.92], [2.573, 7.153, 5.302], [4.028, 4.717, 8.924], [5.128, 5.672, 8.271], [0.132, 3.725, 9.847], [10.189, 7.813, 9.518], [6.64, 1.864, 7.252], [7.368, 5.939, 6.182], [1.87, 4.73, 11.526], [0.992, 0.923, 12.299], [9.858, 4.624, 12.125], [-0.283, 9.181, 14.192], [9.496, 8.738, 6.51], [3.752, 9.564, 5.854], [1.523, 3.654, 6.81], [3.877, 1.041, 12.119], [0.56, 2.213, 9.507], [4.298, 4.088, 10.357], [0.493, 5.216, 5.114], [7.542, 3.738, 12.972], [6.892, 3.44, 6.975], [0.009, 10.328, 13.06], [9.544, 8.254, 8.071], [1.056, 6.641, 5.74], [7.822, 6.364, 12.472], [9.268, 8.76, 10.453], [0.412, 1.245, 10.794], [3.296, 7.754, 7.719], [2.926, 1.389, 6.593], [8.011, 1.134, 6.854], [2.441, 0.268, 12.086], [3.432, 4.184, 11.744], [10.473, 7.84, 5.557], [5.292, 7.533, 5.822], [9.605, 1.288, 6.826], [10.063, 10.273, 6.444], [5.515, 0.268, 9.424], [0.107, 3.94, 6.106], [7.954, 8.522, 5.967], [10.096, 2.412, 5.718], [6.547, 7.247, 12.006], [7.223, 0.521, 17.841], [7.327, 7.515, 17.648], [0.956, 4.03, 21.692], [7.675, 0.529, 23.073], [6.072, 2.308, 18.108], [3.674, 7.535, 21.498], [2.428, 0.531, 23.083], [5.089, 2.281, 21.973], [7.392, 0.988, 14.02], [0.546, 9.318, 17.86], [0.907, 2.264, 18.194], [8.926, 4.034, 21.487], [7.546, 2.312, 19.589], [8.925, 0.532, 21.491], [3.724, 2.285, 23.449], [4.563, 9.284, 19.68], [3.674, 0.535, 21.495], [-0.158, 5.781, 21.973], [9.163, 2.419, 15.254], [-0.591, 7.521, 17.843], [3.117, 3.988, 15.016], [8.923, 7.533, 21.488], [0.955, 7.533, 21.693], [7.452, 9.228, 19.527], [8.973, 2.284, 23.447], [6.533, 9.282, 23.497], [6.532, 5.777, 23.502], [6.06, 9.171, 17.871], [5.089, 9.281, 21.975], [1.95, 7.851, 18.201], [4.857, 2.281, 19.846], [1.282, 2.282, 23.508], [8.592, 7.512, 19.382], [8.607, 0.535, 19.422], [0.11, 9.577, 15.798], [1.283, 9.282, 23.508], [-0.436, 9.295, 19.748], [2.427, 7.532, 23.085], [6.204, 0.531, 21.682], [3.674, 4.039, 21.498], [0.954, 0.532, 21.695], [1.864, 0.143, 18.496], [-0.158, 2.281, 21.977], [-0.44, 2.239, 19.867], [6.128, 5.714, 17.921], [4.881, 5.816, 19.783], [8.974, 9.278, 23.448], [7.678, 7.528, 23.074], [8.726, 3.995, 19.324], [6.531, 2.279, 23.496], [3.539, 0.659, 19.409], [3.57, 7.416, 19.35], [-0.159, 9.281, 21.976], [0.88, 5.796, 18.165], [6.205, 4.032, 21.683], [4.58, 0.751, 17.728], [7.55, 5.731, 19.45], [6.231, 9.475, 15.956], [6.201, 7.529, 21.689], [2.427, 4.031, 23.084], [8.973, 5.779, 23.444], [7.677, 4.029, 23.072], [-0.436, 5.78, 19.81], [2.358, 5.808, 19.643], [3.724, 5.782, 23.459], [2.041, 4.092, 17.888], [1.281, 5.782, 23.504], [3.444, 4.079, 19.371], [0.171, 7.696, 13.937], [4.821, 4.037, 17.902], [3.726, 9.284, 23.454], [5.087, 5.779, 21.98], [9.125, 7.046, 15.669], [8.81, 1.915, 12.806], [0.691, 5.912, 16.179], [2.356, 2.335, 19.62], [-0.396, 3.942, 17.853], [8.429, 0.483, 15.914], [4.758, 7.406, 17.706], [-0.655, 0.631, 17.81], [6.268, 9.696, 13.836], [5.959, 2.254, 16.076], [3.758, 1.885, 15.487], [9.006, 5.11, 14.496], [5.512, 7.494, 13.212], [4.197, 5.158, 12.718], [4.162, 5.996, 14.753], [6.17, 5.563, 15.837], [0.707, 3.769, 15.142], [7.407, 3.963, 17.634], [7.325, 3.659, 15.295], [1.558, 1.922, 16.346]]}, "notes_on_the_results": {"known_limit": "Where our DFT code holds a lanthanide's 4f shell in the core, it uses pslibrary's PAW files with an added f projector. That projector was set by agreement with VASP, so a repeat in VASP isn't wholly independent. "}, "run_times": ["melt and quench of 2 cells with the learned potential PET-MAD, 64 runs (164 atoms): 3,172 to 6,674 s each on 4 vCPUs (AMD EPYC, Intel Xeon).", "r²SCAN relaxation in our DFT code, 128 runs (164 atoms): 151 to 1,107 s each on 16 vCPUs (AMD EPYC, Intel Xeon).", "HSE06 single point in our DFT code, 4 runs (164 atoms): 592 to 872 s each on 16 vCPUs (AMD EPYC, Intel Xeon)."]}